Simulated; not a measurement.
{"formula": "Au8Zn3Al2", "space_group": "Cmmm", "property": "Mössbauer parameters", "of": {"nucleus": "197Au"}, "method": {"name": "r²SCAN", "program": "dft", "known_error": "Those of linear gold(I) were 11 to 38% too small, and those of square-planar gold(III) up to 1.9 mm/s off, most of all where the measured one is near zero."}, "notes": ["Spin–orbit coupling is left out, which can move the gradients at and beside Au. In our tests it moved some heavy elements' by next to nothing, and Bi's in Bi₂Se₃ by over half.", "The line was fitted to shifts from −1.47 to +2.45 mm/s, so one outside that range may be further off."], "values": {"sites": {"Au1": {"isomer_shift_mm_per_s": null, "quadrupole_splitting_mm_per_s": 1.94, "Vzz_1e21_V_per_m2": 18.2, "asymmetry": 0.21, "Vzz_axis": "along a"}, "Au2": {"isomer_shift_mm_per_s": null, "quadrupole_splitting_mm_per_s": -1.83, "Vzz_1e21_V_per_m2": -15.7, "asymmetry": 0.8, "Vzz_axis": "along b (towards a neighbouring Au)"}, "Au3": {"isomer_shift_mm_per_s": null, "quadrupole_splitting_mm_per_s": 1.31, "Vzz_1e21_V_per_m2": 12.0, "asymmetry": 0.43, "Vzz_axis": "at 19° to its shortest bond (to Al)"}}}, "structure": {"cell": {"a": 7.365, "b": 13.282, "c": 4.573}, "sites": [["Au", "4i", 0, 0.1772, 0], ["Au", "4i", 0, 0.3877, 0], ["Au", "8q", 0.2026, 0.1118, 0.5], ["Zn", "2c", 0.5, 0, 0.5], ["Zn", "4g", 0.187, 0, 0], ["Al", "4j", 0, 0.2793, 0.5]], "relaxed_in": "r²SCAN", "starting_structure": "a calculated one from the Alexandria database"}, "ground_state": {"method": "r²SCAN", "program": "dft", "energy_above_hull_meV_per_atom": 34, "magnetic_order": "none"}, "notes_on_the_results": {"notes": ["The parameters are for atoms at rest. Velocities are for the γ ray of 77.3 keV. The splitting has the sign of eQVzz, for the ground level's tabulated quadrupole moment Q of +547 mb (Stone, IAEA, INDC(NDS)-0833, 2021). A site's number counts its element's sites in the structure's order.", "At Au1 the isomer shift comes out as +2.16 mm/s.", "At Au2 the isomer shift comes out as +2.12 mm/s.", "At Au3 the isomer shift comes out as +2.71 mm/s.", "By Löwdin's projections in the DFT code, Au1's d orbitals hold 9.73 electrons, and dxy + dx²−y² − (dxz + dyz)/2 − dz² is −0.09, with z along the axis of Vzz; Au2's d orbitals hold 9.73 electrons, and dxy + dx²−y² − (dxz + dyz)/2 − dz² is +0.02, with z along the axis of Vzz; Au3's d orbitals hold 9.72 electrons, and dxy + dx²−y² − (dxz + dyz)/2 − dz² is +0.01, with z along the axis of Vzz. These counts move charge from anions to cations, so they compare only between sites with like neighbours, and to about 0.03 electron. A positive imbalance makes Vzz more positive, but uneven p orbitals, which aren't counted, often outweigh it.", "The isomer shift is against a source in Pt, from the density at the nucleus by a straight line that is fitted to the measured shifts of 12 sites. It misses those by nearly a fifth of their range, so the shift isn't given as a value."]}, "run_times": {"this_property": ["r²SCAN single point with electric field gradients (13 atoms, 880 k-points): 80 s on 4 vCPUs (Intel Xeon).", "r²SCAN single point with electric field gradients on a coarser k-mesh as a check (13 atoms, 420 k-points): 55 s on 4 vCPUs (Intel Xeon).", "r²SCAN single point (13 atoms, 420 k-points): 24 s on 16 vCPUs (Intel Xeon).", "Together these used 15 vCPU-minutes."]}}